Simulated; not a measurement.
{"material": "Sn(100) on ThO₂(110) (fluorite structure)", "family": "metal films on oxides and halides", "design": {"metal": "Sn(100)", "substrate": "ThO2(110)"}, "interface": "Sn(100) on ThO₂(110) (fluorite structure)", "metal_structure": "β-tin", "model": "A clean film on a clean face, at 0 K. It is strained to a common cell with at least six of its atoms to a layer, and never to a smaller one or a multiple of that, even where the two lattices match, so it usually meets the face at many different sites. The work of adhesion is the work to part them, or twice the metal's surface energy if that is less. The contact angle follows from it by the Young–Dupré equation.", "method": "r²SCAN+rVV10 with PAW at 450 eV, in the DFT code. The learned potential PET-MAD searched for the face's reconstruction and the film's placing, and DFT relaxed the lowest that it found, with the ceramic's lower half held and the film's outer layers rigid. There is no dipole correction. Each material's crystal and surface energy, and an insulator's band edges, were calculated once beforehand, and aren't among this design's timed runs.", "check_against_measurements": {"summary": "The work of adhesion was compared with published wetting, mostly read at second hand (Harding 1970, Ogino 1973, Li 1992, Gladkikh 2015, and others). Nearly all is of liquid drops, whose works were divided by 0.78, the median ratio of the liquids' measured tensions to the calculated surface energies. On 46 pairs, changes were 0.73 J/m² off, against 0.84 for predicting none, but changes of substrate alone were no better than predicting none, and Fe, Co and Ni on silica came out about 1 J/m² too low. So the least change is supported only for a change of metal. A single contact angle, fitted to all pairs, does better, at 0.60. Pairs that reacted in the laboratory were left out, though some are allowed here, such as Ti on MgO. The angle was not scored, and the height and the barrier are unchecked. Three pairs that were found later, on Y₂O₃ and BaTiO₃, were missed by 0.4 to 0.6 J/m², and leave those figures nearly as they are. Only 16 of the listed crystals were compared, so the rest are unchecked, as are films of Sb, Bi and compounds.", "properties": {"work of adhesion": {"bar": "missed, with an error in a change of 0.73 J/m² where at most 0.45 was allowed, and 73% of signs right where 80% were needed", "least_change_taken_as_resolved": "0.8 J/m²"}}, "failed": {"a work of adhesion's change between two substrates": "an error in a change of 0.68 J/m², against a bar of 0.45 and 0.60 for predicting no change"}}, "caution": "Some of these results are doubtful; see the notes after them.", "work_of_adhesion_J_per_m2": 0.87, "work_to_part_J_per_m2": 0.87, "work_to_part_before_sides_relax_J_per_m2": 1.26, "work_to_part_by_PET_MAD_J_per_m2": 0.29, "given_back_as_sides_relax_J_per_m2": {"film": 0.16, "ceramic": 0.24}, "contact_angle_degrees": 63, "metal_surface_energy_J_per_m2": 0.59, "ceramic_surface_energy_mean_of_both_faces_J_per_m2": 1.63, "first_layer_above_highest_ceramic_atom_angstrom": 2.75, "first_layer_to_nearest_ceramic_atom": {"Sn–O": {"least_angstrom": 2.14, "mean_angstrom": 3.31, "film_atoms": 12, "film_atoms_near_the_least": 2, "near_means_within_angstrom": 0.35}, "Sn–Th": {"least_angstrom": 3.41, "mean_angstrom": 3.67, "film_atoms": 12, "film_atoms_near_the_least": 8, "near_means_within_angstrom": 0.35}}, "in_the_top_angstrom_of_a_cell_of_the_bare_face": "2 O and 1 Th", "area_angstrom2": 110.4, "film_principal_strains": [0.0224, -0.0281], "angle_as_laid_between_film_shortest_in_plane_bond_and_face_shortest_repeat_degrees": 38.9, "k_mesh": [3, 2, 1], "electron_barrier_with_HSE06_edges_eV": 2.62, "ceramic_HSE06_gap_on_its_mesh_eV": 6.26, "barrier_range_over_the_middle_atoms_eV": 0.31, "barrier_definition": "The bulk's HSE06 conduction edge, lined up on the electrostatic potential at the slab's middle atoms, less the slab's r²SCAN+rVV10 Fermi level. The range is the span of those atoms' line-ups. That span is between single sites of a thin, relaxed slab, and isn't the mean's error. In 173 test designs the innermost atoms alone moved the mean by at most about 0.25 eV.", "bulk_HSE06_and_r2SCAN_edges_seconds_on_16_CPUs": 8, "structure_relaxed_by_PET_MAD": {"cell_angstrom": [[-7.901, 5.587, 0.0], [-3.951, -11.174, 0.0], [0.0, 0.0, 30.826]], "elements": ["O", "O", "O", "O", "O", "Th", "Th", "Th", "Th", "Th", "O", "O", "O", "O", "O", "O", "O", "O", "O", "O", "Th", "Th", "Th", "Th", "Th", "O", "O", "O", "O", "O", "O", "O", "O", "O", "O", "Th", "Th", "Th", "Th", "Th", "O", "O", "O", "O", "O", "O", "O", "O", "O", "O", "Th", "Th", "Th", "Th", "Th", "O", "O", "O", "O", "O", "O", "O", "O", "O", "O", "Th", "Th", "Th", "Th", "Th", "O", "O", "O", "O", "O", "Sn", "Sn", "Sn", "Sn", "Sn", "Sn", "Sn", "Sn", "Sn", "Sn", "Sn", "Sn", "Sn", "Sn", "Sn", "Sn", "Sn", "Sn", "Sn", "Sn", "Sn", "Sn", "Sn", "Sn", "Sn", "Sn", "Sn", "Sn", "Sn", "Sn", "Sn", "Sn", "Sn", "Sn", "Sn", "Sn", "Sn", "Sn", "Sn", "Sn", "Sn", "Sn", "Sn", "Sn", "Sn", "Sn", "Sn", "Sn"], "positions_angstrom": [[-5.926, -1.314, 5.5], [-9.876, -6.901, 5.5], [-1.975, -1.314, 5.5], [-5.926, -6.901, 5.5], [-9.876, -1.314, 5.5], [-7.9, -5.586, 5.588], [-7.9, 0.001, 5.588], [-3.95, -5.586, 5.588], [-3.95, 0.001, 5.588], [-11.851, -5.586, 5.588], [-5.926, -4.271, 5.5], [-5.926, 1.316, 5.5], [-1.975, -4.271, 5.5], [-1.975, 1.316, 5.5], [-9.876, -4.271, 5.5], [-7.901, -4.206, 7.403], [-7.901, 1.381, 7.403], [-3.95, -4.206, 7.403], [-3.95, 1.381, 7.403], [-3.95, -9.792, 7.403], [-5.925, -2.793, 7.338], [-5.925, 2.794, 7.338], [-1.975, -2.793, 7.338], [-5.925, -8.38, 7.338], [-9.876, -2.793, 7.338], [-7.901, -1.381, 7.403], [-7.901, 4.206, 7.403], [-3.95, -1.381, 7.403], [-7.901, -6.968, 7.403], [-3.95, -6.968, 7.403], [-5.926, -1.397, 9.384], [-5.926, 4.19, 9.384], [-1.975, -1.397, 9.384], [-5.926, -6.984, 9.384], [-9.876, -1.397, 9.384], [-7.901, -5.587, 9.384], [-7.901, -0.0, 9.384], [-3.95, -5.587, 9.384], [-3.95, -0.0, 9.384], [0.0, 0.0, 9.384], [-5.926, -4.19, 9.384], [-5.926, 1.397, 9.384], [-1.975, -4.19, 9.384], [-1.975, 1.397, 9.384], [-9.876, -4.19, 9.384], [-7.943, -4.205, 11.402], [-7.887, 1.378, 11.35], [-3.943, -4.206, 11.356], [-3.956, 1.391, 11.344], [-3.926, -9.806, 11.415], [-5.919, -2.783, 11.422], [-5.921, 2.764, 11.432], [-1.975, -2.812, 11.429], [-5.919, -8.384, 11.427], [-9.881, -2.767, 11.424], [-7.92, -1.382, 11.346], [-7.859, 4.211, 11.421], [-3.947, -1.382, 11.353], [-7.928, -6.965, 11.395], [-3.934, -6.972, 11.347], [-5.94, -1.319, 13.207], [-9.833, -6.977, 13.515], [-1.999, -1.332, 13.246], [-5.897, -6.906, 13.212], [-9.871, -1.366, 13.245], [-7.746, -5.58, 13.243], [-7.892, -0.009, 13.237], [-3.903, -5.577, 13.241], [-3.991, -0.015, 13.22], [-12.003, -5.6, 13.274], [-5.9, -4.27, 13.216], [-5.926, 1.33, 13.218], [-1.954, -4.285, 13.213], [-2.0, 1.309, 13.236], [-9.903, -4.203, 13.506], [-12.399, 1.308, 16.482], [-11.804, -5.635, 16.819], [-9.645, -0.246, 16.493], [-9.776, -7.559, 15.567], [-14.875, 3.227, 16.399], [-15.208, -3.49, 16.525], [-12.716, -1.904, 16.379], [-9.551, 2.973, 16.524], [-9.942, -3.377, 15.476], [-6.852, 0.928, 16.53], [-15.363, 0.021, 16.606], [-12.102, 4.692, 16.54], [-15.018, -0.209, 19.473], [-11.781, 4.461, 19.412], [-12.335, -2.034, 19.326], [-9.118, 2.638, 19.472], [-9.81, -3.89, 19.491], [-6.514, 0.733, 19.443], [-12.49, 1.502, 19.413], [-13.286, -4.917, 19.498], [-9.835, -0.324, 19.436], [-10.528, -6.837, 19.375], [-7.277, -2.253, 19.368], [-15.921, -3.079, 19.366], [-11.99, 1.152, 22.392], [-12.648, -5.366, 22.392], [-9.356, -0.71, 22.392], [-10.015, -7.228, 22.392], [-14.624, 3.014, 22.392], [-15.282, -3.504, 22.392], [-12.978, -1.641, 22.392], [-9.686, 3.014, 22.392], [-10.344, -3.504, 22.392], [-7.052, 1.152, 22.392], [-15.611, 0.221, 22.392], [-12.319, 4.877, 22.392], [-14.953, -0.244, 25.326], [-11.661, 4.411, 25.326], [-12.319, -2.107, 25.326], [-9.027, 2.549, 25.326], [-9.686, -3.969, 25.326], [-6.393, 0.687, 25.326], [-12.648, 1.618, 25.326], [-13.307, -4.9, 25.326], [-10.015, -0.245, 25.326], [-10.673, -6.763, 25.326], [-7.381, -2.107, 25.326], [-15.94, -3.038, 25.326]]}, "structure_relaxed_by_DFT": {"cell_angstrom": [[-7.901, 5.587, 0.0], [-3.951, -11.174, 0.0], [0.0, 0.0, 30.826]], "elements": ["O", "O", "O", "O", "O", "Th", "Th", "Th", "Th", "Th", "O", "O", "O", "O", "O", "O", "O", "O", "O", "O", "Th", "Th", "Th", "Th", "Th", "O", "O", "O", "O", "O", "O", "O", "O", "O", "O", "Th", "Th", "Th", "Th", "Th", "O", "O", "O", "O", "O", "O", "O", "O", "O", "O", "Th", "Th", "Th", "Th", "Th", "O", "O", "O", "O", "O", "O", "O", "O", "O", "O", "Th", "Th", "Th", "Th", "Th", "O", "O", "O", "O", "O", "Sn", "Sn", "Sn", "Sn", "Sn", "Sn", "Sn", "Sn", "Sn", "Sn", "Sn", "Sn", "Sn", "Sn", "Sn", "Sn", "Sn", "Sn", "Sn", "Sn", "Sn", "Sn", "Sn", "Sn", "Sn", "Sn", "Sn", "Sn", "Sn", "Sn", "Sn", "Sn", "Sn", "Sn", "Sn", "Sn", "Sn", "Sn", "Sn", "Sn", "Sn", "Sn", "Sn", "Sn", "Sn", "Sn", "Sn", "Sn"], "positions_angstrom": [[-5.926, -1.314, 5.5], [-9.876, -6.901, 5.5], [-1.975, -1.314, 5.5], [-5.926, -6.901, 5.5], [-9.876, -1.314, 5.5], [-7.9, -5.586, 5.588], [-7.9, 0.001, 5.588], [-3.95, -5.586, 5.588], [-3.95, 0.001, 5.588], [-11.851, -5.586, 5.588], [-5.926, -4.271, 5.5], [-5.926, 1.316, 5.5], [-1.975, -4.271, 5.5], [-1.975, 1.316, 5.5], [-9.876, -4.271, 5.5], [-7.901, -4.206, 7.403], [-7.901, 1.381, 7.403], [-3.95, -4.206, 7.403], [-3.95, 1.381, 7.403], [-3.95, -9.792, 7.403], [-5.925, -2.793, 7.338], [-5.925, 2.794, 7.338], [-1.975, -2.793, 7.338], [-5.925, -8.38, 7.338], [-9.876, -2.793, 7.338], [-7.901, -1.381, 7.403], [-7.901, 4.206, 7.403], [-3.95, -1.381, 7.403], [-7.901, -6.968, 7.403], [-3.95, -6.968, 7.403], [-5.926, -1.397, 9.384], [-5.926, 4.19, 9.384], [-1.975, -1.397, 9.384], [-5.926, -6.984, 9.384], [-9.876, -1.397, 9.384], [-7.901, -5.587, 9.384], [-7.901, 0.0, 9.384], [-3.95, -5.587, 9.384], [-3.95, 0.0, 9.384], [0.0, 0.0, 9.384], [-5.926, -4.19, 9.384], [-5.926, 1.397, 9.384], [-1.975, -4.19, 9.384], [-1.975, 1.397, 9.384], [-9.876, -4.19, 9.384], [-7.939, -4.203, 11.378], [-7.83, 1.379, 11.371], [-3.97, -4.188, 11.342], [-3.984, 1.39, 11.373], [-3.929, -9.806, 11.38], [-5.925, -2.773, 11.394], [-5.919, 2.801, 11.359], [-1.97, -2.815, 11.401], [-5.924, -8.378, 11.412], [-9.888, -2.807, 11.359], [-7.966, -1.382, 11.373], [-7.849, 4.211, 11.4], [-3.925, -1.394, 11.338], [-7.94, -6.959, 11.379], [-3.922, -6.976, 11.366], [-5.919, -1.208, 13.129], [-9.847, -6.981, 13.455], [-1.973, -1.335, 13.217], [-5.938, -6.882, 13.197], [-9.888, -1.482, 13.371], [-7.813, -5.563, 13.253], [-7.899, -0.012, 13.254], [-3.987, -5.557, 13.231], [-3.91, -0.028, 13.226], [-11.939, -5.596, 13.273], [-5.932, -4.245, 13.218], [-5.931, 1.46, 13.394], [-1.967, -4.385, 13.129], [-1.954, 1.301, 13.215], [-9.913, -4.215, 13.406], [-12.155, 1.521, 16.36], [-10.962, -5.336, 16.922], [-9.445, 0.17, 16.437], [-9.826, -8.41, 15.096], [-14.986, 2.572, 16.089], [-14.946, -3.494, 16.178], [-12.691, -1.606, 16.326], [-8.747, 3.07, 16.253], [-10.0, -2.75, 15.125], [-6.354, -0.165, 16.53], [-15.72, -0.32, 16.722], [-11.336, 4.592, 16.465], [-14.642, -0.396, 19.396], [-11.339, 4.38, 19.296], [-12.029, -2.091, 19.158], [-8.737, 2.543, 19.194], [-9.478, -4.008, 19.261], [-6.196, 0.629, 19.323], [-12.329, 1.521, 19.227], [-12.896, -4.971, 19.296], [-9.57, -0.365, 19.274], [-10.164, -7.057, 19.286], [-7.049, -2.312, 19.042], [-15.562, -3.271, 19.048], [-11.698, 1.083, 22.196], [-12.356, -5.435, 22.196], [-9.064, -0.779, 22.196], [-9.722, -7.297, 22.196], [-14.331, 2.946, 22.196], [-14.99, -3.572, 22.196], [-12.685, -1.71, 22.196], [-9.393, 2.945, 22.196], [-10.052, -3.573, 22.196], [-6.759, 1.083, 22.196], [-15.319, 0.152, 22.196], [-12.027, 4.808, 22.196], [-14.66, -0.314, 25.13], [-11.368, 4.342, 25.13], [-12.027, -2.176, 25.13], [-8.735, 2.48, 25.13], [-9.393, -4.038, 25.13], [-6.101, 0.618, 25.13], [-12.356, 1.549, 25.13], [-13.014, -4.969, 25.13], [-9.722, -0.314, 25.13], [-10.381, -6.832, 25.13], [-7.089, -2.176, 25.13], [-15.648, -3.107, 25.13]]}, "notes_on_the_results": {"warnings": ["The first layer's atoms have moved sideways against one another by 0.9 Å in rms, so that layer has turned or rearranged under the rest of the film, and the results are for that structure. In PET-MAD this placing takes 0.29 J/m² to part, against a median of 0.35 for all 16.", "The first layer has been pulled out of shape. For 2 of its 12 Sn, the nearest atom of the film's other layers is 4.36 to 4.42 Å away, against 3.04 Å as it was laid. Parting the film just behind that layer wasn't calculated."]}, "run_times": ["search of a film's placings with PET-MAD (123 atoms): 142 s on 16 vCPUs (AMD EPYC).", "r²SCAN+rVV10 relaxation of a slab, 5 runs (48 to 123 atoms): 38 to 1,818 s each on 16 vCPUs (AMD EPYC, Intel Xeon).", "r²SCAN+rVV10 levels of a slab (123 atoms): 193 s on 16 vCPUs (Intel Xeon)."]}